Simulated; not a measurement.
{"formula": "AgPN2", "space_group": "I-42d", "property": "elastic stiffness", "method": {"name": "r²SCAN, from the stresses under strains of about 1% with the atoms relaxed, at 0 K", "program": "dft", "known_error": "In our tests of r²SCAN on semiconductors and insulators without moments, the bulk modulus was typically 6% from the measured one (167 crystals), and the shear modulus 4%, mostly too high (57)."}, "notes": ["The constants are the independent ones, in Voigt's notation, with x along a and y in the plane of a and b.", "The first three moduli are a polycrystal's, as Hill's means of Reuss's and Voigt's bounds, and they give the sound speeds and the Debye temperature. The hydrostatic bulk modulus is a single crystal's, in the limit of zero pressure. The minimum conductivity is Cahill's estimate of what vibrations alone would carry in the same solid fully disordered, at high temperature, and isn't the crystal's.", "An elastically stable crystal can still have unstable vibrations.", "The remaining notes are on the crystal's structure and ground state.", "The gap in r²SCAN is typically 20 to 30% too narrow, by our tests."], "structure": {"cell": {"a": 4.868, "c": 7.447}, "sites": [["Ag", "4a", 0, 0, 0], ["P", "4b", 0, 0, 0.5], ["N", "8d", 0.3785, 0.25, 0.125]], "relaxed_in": "r²SCAN", "starting_structure": "a calculated one from the Alexandria database"}, "values": {"bulk_modulus_GPa": 198, "shear_modulus_GPa": 88.5, "young_modulus_GPa": 231, "poisson_ratio": 0.31, "elastically_stable": true, "elastic_constants_GPa": {"C11": 312, "C12": 117, "C13": 163, "C33": 275, "C44": 112, "C66": 82.0}, "density_g_per_cm3": 6.28, "hydrostatic_bulk_modulus_GPa": 198, "bulk_modulus_bounds_GPa": [198, 198], "shear_modulus_bounds_GPa": [85.3, 91.7], "universal_anisotropy_index": 0.37, "bulk_over_shear_modulus": 2.24, "young_moduli_along_x_y_z_GPa": [214, 214, 152], "linear_compressibilities_along_x_y_z_per_TPa": [1.73, 1.73, 1.6], "longitudinal_sound_speed_km_per_s": 7.1, "transverse_sound_speed_km_per_s": 3.75, "mean_sound_speed_km_per_s": 4.2, "debye_temperature_K": 561, "minimum_lattice_thermal_conductivity_W_per_m_K": 1.6}, "ground_state": {"method": "r²SCAN", "program": "dft", "energy_above_hull_meV_per_atom": 114, "magnetic_order": "none"}, "run_times": {"this_property": ["r²SCAN relaxation in a fixed cell for the elastic constants, 5 runs (8 atoms, 200 k-points): from 4 s (1 step) to 45 s (6 steps) on 4 vCPUs, summing to 1.7 min."]}}